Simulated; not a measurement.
{"formula": "ScRuCuIn", "space_group": "Pmmm", "property": "orbital make-up of the electronic states", "method": {"name": "r²SCAN, with Löwdin's projections of the states", "program": "our DFT code", "known_error": "In our tests on 61 crystals, our DFT code and VASP agreed within 0.05 eV on a centre and 1 point on a share nine times in ten, but another choice of orbitals often changes a share by 10 to 60% of itself, and typically moves a centre by 0.1 eV, or by 0.3 for an early metal's d and 0.7 for a metal's p."}, "notes": ["Our DFT code projects the states on free atoms' orbitals, made orthogonal by Löwdin's method, and our own script averages over energy, so counts and shares are approximate.", "A shell's centre is the mean energy of the middle 80% of its filled states, over all its element's atoms, and its marks are the means around their 10% and 90% points. Its count includes its share of the bonds, so a formally empty shell has one too.", "Energies are from the Fermi level, and states are counted down to −12 eV, or −17 for Sc 3d, In 5s and In 5p. A shell may have gaps between its marks, so its centre is a mean and needn't be a level. Weight in a distant band can pull a mark far out, and the centre too.", "Densities of states are of both spins, and are converged to about 5%, except beside narrow peaks and in dips. Those at the Fermi level are averaged over about 0.1 eV, so beside a steep edge they take in its tail.", "The rest of the states lies in shells that aren't named, such as most elements' outer s, or in no orbital, as between the atoms. Most metals' empty p shells aren't projected on, so their neighbours' counts and shares take in part of that weight.", "The d shell of Sc is wide enough to take in part of the neighbours' states, so its weight in the filled states and at the Fermi level can be too high.", "These states are calculated without spin–orbit coupling, which would split In 5p."], "structure": {"cell": {"a": 3.347, "b": 4.273, "c": 4.554}, "sites": [["Sc", "1a", 0, 0, 0], ["Ru", "1f", 0.5, 0.5, 0], ["Cu", "1d", 0.5, 0, 0.5], ["In", "1g", 0, 0.5, 0.5]], "relaxed_in": "r²SCAN", "starting_structure": "a calculated one from the Alexandria database"}, "values": {"filled_shells": {"Sc 3d": {"electrons_per_atom": 1.8, "centre_eV": -2.48, "lower_mark_eV": -4.9, "upper_mark_eV": -0.5}, "Ru 4d": {"electrons_per_atom": 7.6, "centre_eV": -2.21, "lower_mark_eV": -3.9, "upper_mark_eV": -1.0}, "Cu 3d": {"electrons_per_atom": 9.7, "centre_eV": -3.49, "lower_mark_eV": -4.1, "upper_mark_eV": -2.5}, "In 5s": {"electrons_per_atom": 1.1, "centre_eV": -6.72, "lower_mark_eV": -8.5, "upper_mark_eV": -3.0}, "In 5p": {"electrons_per_atom": 2.5, "centre_eV": -3.35, "lower_mark_eV": -6.3, "upper_mark_eV": -0.8}}, "states_at_the_fermi_level_per_eV_per_atom": 0.53, "mean_states_per_eV_per_atom_in_ranges_from_the_fermi_level": {"−1.5 to 0 eV": 0.5, "−0.3 to 0 eV": 0.5, "0 to 0.3 eV": 0.52, "0 to 1.5 eV": 0.52}, "shares_at_the_fermi_level_percent": {"Ru 4d": 33, "Sc 3d": 23, "In 5p": 15, "Cu 3d": 6, "In 5s": 2, "the rest": 21}, "states_at_the_fermi_level_per_eV_per_atom_of_its_element": {"Sc 3d": 0.49, "Ru 4d": 0.7, "Cu 3d": 0.12, "In 5s": 0.04, "In 5p": 0.32}}, "ground_state": {"method": "r²SCAN", "program": "our DFT code", "energy_above_hull_meV_per_atom": 67, "magnetic_order": "none"}, "notes_on_the_results": {"notes": ["Within 1.5 eV of the Fermi level the density of states, per eV and atom and averaged over about 0.1 eV, is highest (0.93) at the lower end of that range. Within 1.5 eV of the Fermi level it is lowest (0.28) at −0.75 eV."]}, "run_times": {"this_property": ["Our DFT code, r²SCAN single point with density of states (4 atoms, 704 k-points, 4,500-point k-mesh for the density of states): 47 s on 4 vCPUs (Intel Xeon)."]}}